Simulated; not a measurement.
{"property": "how strain changes a hop's barrier", "host": "β-Ga2O3", "formula": "Ga2O3", "defect": "an interstitial Zn", "symbol": "Zn_i", "method": "Plane-wave PAW DFT, in a supercell of 170 sites with one k-point away from Γ, Gaussian smearing of 0.01 eV and no symmetry, at 0 K and without vibrations, dispersion or spin–orbit coupling. The starts are the lowest form and the highest saddle of the lowest path for long-range travel that a search with elastic bands had found in r²SCAN, without strain and with an older build. r²SCAN relaxed the atoms to 0.005 eV/Å without strain, and to 0.01 at each strain of the series. The saddle, to twice those forces, came from a minimum-mode search that tested its curvature and order once but not its ends, and was mostly followed by relaxations across that mode and our own Newton steps along it. HSE06 and PBEsol each moved the atoms again, without strain. Each method has its own lattice and elastic constants, and its cutoff's middle is 570 eV in r²SCAN, 510 eV in HSE06 and 510 eV in PBEsol. Each relaxed cell was searched for lower electronic states. A strained one starts from the unstrained structure and magnetic order, so another form may come lower under strain. Dipoles come from the stress less the perfect supercell's, averaged over the defect's own symmetry. Charged formation energies have Kumagai and Oba's correction, with r²SCAN's static permittivity and its slope in the strain. Their dipoles take the band edge's own slope, in place of the program's estimated offset. A barrier is a plain difference of energies.", "known_error": "This kind missed its check against measurements. The main methods missed five measured migration volumes, all small, by 93% of their mean size on average. Only one was in a host with a gap, germanium, where r²SCAN has the right sign but over twice the size. No saddle's anisotropy was checked. A migration volume can depend on the supercell's size, mostly in oxides and Ge. In r²SCAN a larger supercell changed 13 of 77 migration volumes by over 10% and 0.5 Å³, with a median of 19% among those. Ten of them were among the 32 in oxides, and two among the five in Ge.", "definitions": "Strain and stress are positive in tension. The conventional cell's a lies along x and its b in the plane of x and y, and tensors are listed as xx, yy, zz, yz, xz and xy. The elastic dipole is minus the formation energy's slope in the strain, with the atoms' chemical potentials fixed. The relaxation volume is that energy's slope in the pressure, where 1 Å³ is 6.24 meV/GPa. It's the crystal's change of volume at a fixed number of sites. An atom's listed neighbours are only its nearest, and may leave out bonds that are over about a tenth longer. A charged defect's values depend on where its electrons go, and have the Fermi level tied to the valence band's top unless they name the conduction band. Where a strain splits either edge, dipoles and slopes take its mean. The barrier is the saddle's energy over the lowest form's, which needn't lie beside it, and leaves out the defect's formation. The migration dipole is the saddle's less the mean over the lowest form's orientations, and a positive migration volume means that pressure raises the barrier. Under biaxial strain the crystal is a film on the named plane with a free face, and under uniaxial stress a bar along the named direction with free sides, both by linear elasticity.", "notes": ["Another form lay within 0.15 eV of the lowest, and could fall below it under strain.", "This charge needn't be the stable one at a given Fermi level.", "Without strain, one such path runs only along one line, or any equivalent one, and the search found none as low that spreads further.", "The test that the saddle is of first order didn't settle."], "host_crystal": {"space_group": "C2/m", "a_b_c_Å": {"r²SCAN": [12.256, 3.04, 5.809], "HSE06": [12.279, 3.042, 5.808], "PBEsol": [12.279, 3.047, 5.81]}, "β_in_r²SCAN_degrees": 103.8, "volume_per_atom_Å3": {"r²SCAN": 10.51, "HSE06": 10.53, "PBEsol": 10.56}, "bulk_modulus_GPa": {"r²SCAN": 181, "HSE06": 181, "PBEsol": 168}, "elastic_constants_in_r²SCAN_GPa": {"C11": 243, "C12": 126, "C13": 138, "C15": -20, "C22": 355, "C23": 84, "C25": 13, "C33": 355, "C35": 9, "C44": 55, "C46": 19, "C55": 74, "C66": 99}, "band_gap_eV": {"r²SCAN": 3.02, "HSE06": 4.19, "PBEsol": 2.23}, "gap_under_pressure_meV_per_GPa": {"r²SCAN": 45.0, "HSE06": 46.3, "PBEsol": 45.6}}, "lowest_form": {"charge": 2, "net_spin_μB": 0, "structure_in_r²SCAN": {"point_group_within_0.1_Å": "m", "in_words": "One Zn lies between the sites, with 4 O at 1.85 to 2.00 Å, 1 Ga at 2.44 Å and 1 Ga at 2.66 Å. One Ga lies between the sites, with 4 O at 1.81 to 1.94 Å. A site of Ga, which in the perfect crystal has 4 neighbours at a mean 1.84 Å, is empty, with 4 O at 1.83 to 2.06 Å from its middle. The host's other largest moves are Ga by 0.46 Å.", "nearest_atoms_Å": ["Ga -1.25 -0.01 0.21", "Zn 1.40 0.01 0.14", "O -1.21 1.55 -0.70", "O -1.21 -1.56 -0.71", "O 0.12 0.00 1.46", "O 1.36 0.00 -1.76", "O -3.19 -0.01 0.23", "O 2.76 1.47 0.21", "O 2.76 -1.45 0.20", "Ga 3.38 -0.01 -1.31"]}, "Bader_charges_and_volumes_in_r²SCAN": "Zn +1.27 e and 9.7 Å³; Ga +1.93 e and 7.4 Å³; the perfect host's Ga +1.99 e and 7.7 Å³; the perfect host's O -1.33 e and 12.4 Å³", "elastic_dipole_eV": {"r²SCAN": [20.4, 9.9, 19.2, 0.0, -2.6, 0.0], "HSE06": [21.2, 10.4, 18.8, 0.0, -2.4, 0.0], "PBEsol": [18.8, 9.1, 18.4, 0.0, -2.2, 0.0]}, "relaxation_volume_Å3": {"r²SCAN": 15.1, "HSE06": 15.4, "PBEsol": 15.1}, "relaxation_volume_with_the_Fermi_level_at_the_conduction_band_Å3": {"r²SCAN": 29.5, "HSE06": 30.2, "PBEsol": 29.7}}, "saddle": {"charge": 2, "net_spin_μB": 0, "structure_in_r²SCAN": {"point_group_within_0.1_Å": "-1", "in_words": "One Zn lies between the sites, with 2 O at 1.79 Å and 2 Ga at 2.55 Å. The host's other largest moves are Ga by 0.39 Å, Ga by 0.39 Å, O by 0.33 Å and O by 0.33 Å.", "nearest_atoms_Å": ["Zn 0.00 0.00 0.00", "O 1.51 -0.81 -0.51", "O -1.51 0.81 0.51", "Ga 1.98 -0.81 1.40", "Ga -1.98 0.81 -1.40"]}, "Bader_charges_and_volumes_in_r²SCAN": "Zn +1.22 e and 9.6 Å³", "elastic_dipole_eV": {"r²SCAN": [18.1, 11.8, 7.2, -0.2, 2.9, -3.7], "HSE06": [18.6, 12.1, 6.6, -0.5, 3.3, -3.8], "PBEsol": [16.4, 10.6, 7.2, -0.1, 2.7, -3.3]}, "relaxation_volume_Å3": {"r²SCAN": 11.9, "HSE06": 12.0, "PBEsol": 11.9}, "relaxation_volume_with_the_Fermi_level_at_the_conduction_band_Å3": {"r²SCAN": 26.4, "HSE06": 26.8, "PBEsol": 26.5}}, "hop": {"largest_moves_between_its_ends": "Zn by (-0.3, -1.5, 0.7) Å", "barrier_eV": {"r²SCAN": 0.57, "HSE06": 0.66, "PBEsol": 0.55}, "migration_dipole_eV": {"r²SCAN": [-2.4, 1.8, -11.9, -0.2, 5.4, -3.7], "HSE06": [-2.6, 1.7, -12.2, -0.5, 5.7, -3.8], "PBEsol": [-2.4, 1.5, -11.2, -0.1, 4.9, -3.3]}, "migration_volume_Å3": {"r²SCAN": -3.1, "HSE06": -3.4, "PBEsol": -3.3}, "slopes_of_the_barrier": {"meV_per_%_of_biaxial_strain": {"(0 0 1)": {"r²SCAN": -78, "HSE06": -72, "PBEsol": -71}}, "meV_per_%_of_strain_under_uniaxial_stress": {"[1 0 0]": {"r²SCAN": -29, "HSE06": -27, "PBEsol": -27}}}, "classical_rates_with_an_assumed_prefactor_of_1e13_per_s": {"at_400_°C": {"log10_of_hops_per_s": {"r²SCAN": 8.7, "HSE06": 8.0, "PBEsol": 8.9}, "factor_at_1_GPa_of_pressure": {"r²SCAN": 1.4, "HSE06": 1.4, "PBEsol": 1.4}, "range_of_the_methods_in_decades": 0.8}, "at_1000_°C": {"log10_of_hops_per_s": {"r²SCAN": 10.7, "HSE06": 10.4, "PBEsol": 10.8}, "factor_at_1_GPa_of_pressure": {"r²SCAN": 1.2, "HSE06": 1.2, "PBEsol": 1.2}, "range_of_the_methods_in_decades": 0.4}}}, "agreement_of_the_methods": "Each of the defect's volumes and slopes has 3 methods. Of the 7 that aren't close to zero, they agree on every sign, and their range is a median 2% of the largest size.", "series_in_r²SCAN": {"hydrostatic_pressure": {"volume_change_%": [-1.5, 0.0, 1.5], "pressure_GPa": [2.8, 0.0, -2.63], "lowest_form": {"mean_distance_from_Zn_to_its_4_nearest_O_Å": [1.924, 1.932, 1.94]}, "saddle": {"mean_distance_from_Zn_to_its_2_nearest_O_Å": [1.783, 1.786, 1.79]}, "barrier_eV": [0.516, 0.569, 0.623]}, "biaxial_strain_on_(0 0 1)": {"strain_%": [-2.0, -1.0, 0.0, 1.0, 2.0], "stress_GPa": [-6.97, -3.54, 0.0, 3.55, 7.05], "volume_change_per_unit_strain": 1.37, "lowest_form": {"mean_distance_from_Zn_to_its_4_nearest_O_Å": [1.93, 1.928, 1.932, 1.938, 1.945]}, "saddle": {"mean_distance_from_Zn_to_its_2_nearest_O_Å": [1.772, 1.779, 1.786, 1.794, 1.803]}, "barrier_eV": [0.841, 0.669, 0.569, 0.505, 0.46]}, "uniaxial_stress_along_[1 0 0]": {"strain_%": [-1.0, 0.0, 1.0], "stress_GPa": [-1.54, 0.0, 1.56], "volume_change_per_unit_strain": 0.38, "lowest_form": {"mean_distance_from_Zn_to_its_4_nearest_O_Å": [1.93, 1.932, 1.933]}, "saddle": {"mean_distance_from_Zn_to_its_2_nearest_O_Å": [1.783, 1.786, 1.79]}, "barrier_eV": [0.6, 0.569, 0.541]}}, "run_times": ["r²SCAN relaxation and search for lower states of the perfect supercell, in the DFT code (170 atoms): 139 s on 8 vCPUs (AMD EPYC).", "r²SCAN relaxation and search for lower states, in the DFT code (171 atoms): 263 s on 8 vCPUs (AMD EPYC).", "r²SCAN relaxations and searches for lower states under strain of the perfect supercell, in the DFT code, 3 runs (170 atoms): 254 to 506 s each on 8 vCPUs (AMD EPYC).", "r²SCAN relaxations and searches for lower states under strain, in the DFT code (171 atoms): 1,975 s on 8 vCPUs (AMD EPYC).", "r²SCAN saddle search and search for lower states, in the DFT code (171 atoms): 1,461 s on 8 vCPUs (AMD EPYC).", "r²SCAN saddle searches and searches for lower states under strain, in the DFT code (171 atoms): 1,693 s on 8 vCPUs (AMD EPYC).", "HSE06 relaxation and search for lower states of the perfect supercell, in the DFT code (170 atoms): 29 s on one H200.", "HSE06 relaxation and search for lower states, in the DFT code (171 atoms): 34 s on one H200.", "HSE06 saddle search and search for lower states, in the DFT code (171 atoms): 36 s on one H200.", "PBEsol relaxation and search for lower states of the perfect supercell, in the DFT code (170 atoms): 99 s on 8 vCPUs (AMD EPYC).", "PBEsol relaxation and search for lower states, in the DFT code (171 atoms): 125 s on 8 vCPUs (AMD EPYC).", "PBEsol saddle search and search for lower states, in the DFT code (171 atoms): 148 s on 8 vCPUs (AMD EPYC)."]}